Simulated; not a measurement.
{"formula": "Nd3FeGaSe7", "space_group": "P6_3", "property": "effective masses", "method": {"name": "r²SCAN without spin–orbit coupling or phonons, as the bare bands' conductivity masses, averaged over each edge's carriers at 300 K", "program": "Our DFT code and BoltzTraP2 26.3.1"}, "notes": ["A carrier's mass is the harmonic mean over directions.", "The distance to the next band is the least at one k-point, among the states within 0.1 eV of the edge.", "The masses are averaged over magnetic domains.", "Real 4f levels, which are left out, can lie within the gap, and then take the place of a band edge.", "The moments are held in their order, which a real crystal may have lost at 300 K. Another order, even of nearly the same energy, can halve or double a heavy mass.", "Values are capped at 50 mₑ. A heavier mass is only rough, and the interpolation's noise can make it far too light.", "Coordinates of k are in the reciprocal axes of the conventional cell.", "The remaining notes are on the crystal's structure and ground state.", "Nd is calculated as trivalent, with its 4f electrons held in the core, so their moment and levels are left out. Its PAW file is pslibrary's, regenerated with an added f projector that was set by agreement with VASP.", "r²SCAN can choose the wrong magnetic order, or give one to a crystal that really has none."], "caution": "Some of these results are doubtful; see the notes after them.", "structure": {"cell": {"a": 10.313, "c": 6.507}, "sites": [["Nd", "6c", 0.158, 0.3762, 0], ["Fe", "2a", 0, 0, 0.319], ["Ga", "2b", "1/3", "2/3", 0.4186], ["Se", "2b", "1/3", "2/3", 0.7847], ["Se", "6c", 0.088, 0.5654, 0.2718], ["Se", "6c", 0.1019, 0.2365, 0.5787]], "relaxed_in": "r²SCAN", "starting_structure": "a measured one from the Crystallography Open Database"}, "values": {"electron_mass_mₑ": 5.6, "electron_masses_by_direction_mₑ": {"in the ab plane": "over 50", "along c": 2.0}, "electron_density_of_states_mass_mₑ": 6.9, "effective_density_of_conduction_states_at_300_K_per_cm3": 4.6e+20, "conduction_bottom_at": "near k = (0.31, 0.29, 0.47)", "distance_to_the_next_conduction_band_of_its_spin_eV": 0.2, "hole_mass_mₑ": 3.9, "hole_masses_by_direction_mₑ": {"in the ab plane": 9.9, "along c": 1.7}, "hole_density_of_states_mass_mₑ": 3.7, "effective_density_of_valence_states_at_300_K_per_cm3": 1.8e+20, "valence_top_at": "M", "distance_to_the_next_valence_band_of_its_spin_eV": 0.6}, "ground_state": {"method": "r²SCAN", "program": "our DFT code", "energy_above_hull_meV_per_atom": 4, "magnetic_order_without_4f_moments": "antiferromagnetic", "kind_of_order_is_decided_in_this_method": false}, "notes_on_the_results": {"notes": ["Electrons, whose edge lies at a point near k = (0.31, 0.29, 0.47): 54 mₑ in the ab plane and 2.01 along c, with a harmonic mean of 5.62. Their density-of-states mass, with all bands and valleys, is 6.90 mₑ. At the edge's own wavevector, the next band of its spin lies 0.34 eV higher. Among the states within 0.1 eV of the edge, that vertical distance falls to about 0.20 eV.", "The gap of these bands, 0.75 eV, is well under HSE06's, 2.35, but HSE06 can overstate the gaps of such compounds, so either may be the nearer.", "The remaining notes are on the crystal's structure and ground state.", "The magnetic order is undecided, since the states that were compared may fill their orbitals differently.", "A distortion to a lower symmetry strains the crystal by up to 0.5% and shifts atoms by up to 0.04 Å, which is averaged out in the structure that is given.", "Without a U, the gap in r²SCAN of a compound with moments on an open d shell can be several times too narrow."], "on_the_method": {"known_error": "We have no test on magnets or on bands as narrow as its electrons' and holes', whose masses depend strongly on the functional, and whose real carriers often hop as small polarons."}}, "run_times": {"this_property": ["Our DFT code, r²SCAN single point with band energies, 6 runs (24 atoms, 72 k-points, spin-polarised): from 2.3 min (bands at 1 k-point) to 9.3 min (bands at 320 k-points) on 16 vCPUs (AMD EPYC), summing to 37 min.", "BoltzTraP2, band interpolation and Boltzmann transport (24 atoms, 6 bands, 570 irreducible k-points): 4 s on 4 vCPUs (Intel Xeon).", "Together these used 9.9 vCPU-hours."]}}